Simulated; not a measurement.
{"material": "amorphous SiO₂/largely crystalline HfO₂ with an oxide layer of Sm, at 3.6×10¹⁴ cations/cm²", "family": "thinner and thicker dipole layers between amorphous silica and largely crystalline hafnia", "design": {"dopant": "Sm", "codopant": null, "share": 50, "cations": 4}, "added_cations_1e14_per_cm2": {"Sm": 3.63}, "method": "Learned potentials made this structure. NEP89 quenched the two films, and PET-MAD relaxed them, and then, with every mass set to 25 u, melted the middle of the stack at 5000 K, held it at 3200 K for 4.5 ps, cooled it to 1400 K in 9 ps and then to 100 K, and relaxed it. r²SCAN in our DFT code at 500 eV (PAW, Γ point, dipole correction) then relaxed it for up to 12 steps, towards 0.12 eV/Å. Atoms tagged 0 stayed where the potentials put them, and those tagged 2 moved as one body. The undoped stacks' and crystalline oxides' values were calculated beforehand in our DFT code, with the same PAW files. A threshold shift is the vacuum step of a blank, which is the same stack with a layer of HfO₂, less this stack's. The learned potential is poor for open 4f shells, so it melted Y in place of Sm, and only the DFT relaxation tells the two apart. There Sm is trivalent, with its 4f electrons held in the core, so their levels are left out of the gap. The blank's layer has as many cations as this one. What HSE06 adds to the blank is taken from a blank with eight. No cell was tested for whether bonds still join the silica to the hafnia.", "check_against_measurements": "At this dose the method failed its check. With La, Al and Y, mean shifts from the blank were 0.165 V off, where predicting no shift gives 0.166, though the three came out in the measured order. From the stack with no layer, which wasn't the check's zero, they were 0.05 V off. The measured values were interpolated or scaled from other doses, and the other elements and quantities are unchecked at this one. No measured shift was compared for Sm.", "limits": "There is no silicon channel, gate metal or fixed charge, and the layer was put at the interface by hand. The potentials have no explicit long-range electrostatics. PET-MAD's energies favour large dipoles more than r²SCAN's do, so it probably exaggerates differences between layers. The slab's free faces can set its gap. The melt's height is fixed by an assumed volume for each oxide, which the added thickness mostly repeats.", "note": "This is one small glass. Its step scatters from glass to glass by 0.6 to 1.2 V, depending on the layer, so only the mean of many is a prediction. A state's shares are as our DFT code divides it among the atoms, and another division would give other shares.", "caution": "Some of these results are doubtful; see the notes after them.", "zero_of_the_shifts": "The blank only adds HfO₂ to HfO₂, which should shift nothing, yet its vacuum step lies 0.21 ± 0.05 V from that of the stack with no layer, for an unknown cause. So the zero of these shifts is unsure by about that much, and those from the blank were mostly more negative than the measured ones.", "threshold_shift_of_all_cells_V": {"mean": -0.344, "standard_error": 0.074, "cells": 128, "mean_from_the_stack_with_no_layer": -0.13}, "r2SCAN": {"vacuum_step_hafnia_less_silica_eV": -1.281, "slab_gap_eV": 4.263, "highest_filled_state_shares": {"O": 0.93, "Si": 0.01, "Hf": 0.04, "Sm": 0.03}, "lowest_empty_state_shares": {"O": 0.48, "Si": 0.01, "Hf": 0.33, "Sm": 0.18}, "threshold_shift_V": -0.318, "largest_force_left_eV_per_angstrom": 0.539, "dopants": {"Sm": {"effective_coordination_number": 4.74, "oxygen_bond_angstrom": 2.302, "share_of_its_oxygens_on_Si": 0.62, "share_of_its_oxygens_on_Hf": 0.5}}, "Si_O_Si_bridges": 43, "oxygens_on_one_Si": 10, "O_O_bonds": 0}, "structure_from_the_learned_potentials": {"cell_angstrom": [10.5, 10.5, 28.0], "elements": "O O Si O O Si O Si Si O O O Si O O O O O O O O O O Si O O O O O Si Si O Si Si O O O O Si O O O O Si Si O Si Si Si O O Si Si O Si O O O Si O O O Si O Si O O Si O O O Si O O Hf O O O Hf O Hf O O O O O O Hf O O Hf O O O O O Hf O Hf O Hf O Hf O Hf Hf O Hf Hf Hf O Hf O O Hf O O Hf O Hf O Hf O O O O O O O O Hf Hf O Hf O O O O Hf O Hf O O O Sm O Sm O O O Sm O Sm O", "tags": "1011100100000111101111000110011001011110001000101000001011010010000110101212212112111221121111211222112222122221212121221122122111121112222112121111111111", "positions_angstrom": [[6.906, 6.796, 11.182], [4.267, 9.809, 8.745], [2.505, 1.922, 11.479], [0.967, 8.742, 14.409], [0.9, 2.17, 11.576], [1.011, 0.326, 6.698], [6.202, 9.382, 6.824], [6.742, 0.043, 11.827], [4.406, 6.244, 7.166], [1.91, 1.123, 5.596], [3.037, 5.492, 7.557], [6.726, 3.792, 5.137], [10.164, 8.204, 6.585], [1.169, 6.553, 9.837], [3.459, 8.654, 13.039], [2.892, 0.683, 12.467], [8.798, 3.204, 11.411], [7.624, 4.59, 7.555], [2.672, 9.396, 10.566], [7.144, 0.365, 13.376], [3.422, 3.176, 11.96], [2.855, 1.367, 9.957], [8.337, 10.475, 7.815], [10.288, 6.881, 9.126], [7.386, 8.302, 8.863], [1.823, 4.032, 9.304], [7.659, 9.35, 11.21], [5.408, 3.419, 7.418], [9.9, 5.67, 8.12], [3.494, 9.776, 11.918], [6.496, 6.258, 12.683], [10.489, 1.35, 7.403], [3.357, 1.663, 6.123], [1.63, 5.156, 10.478], [8.288, 2.269, 6.483], [0.516, 4.671, 11.582], [3.029, 5.563, 11.151], [9.937, 2.994, 13.634], [7.766, 7.931, 10.404], [9.252, 4.658, 5.633], [2.946, 2.609, 7.404], [0.332, 9.541, 5.972], [5.254, 5.218, 12.436], [2.288, 4.052, 7.732], [7.985, 3.82, 6.165], [8.599, 2.178, 9.119], [7.714, 2.656, 10.357], [4.647, 9.438, 7.204], [2.841, 10.383, 9.264], [0.233, 6.815, 5.95], [1.908, 10.267, 7.922], [6.268, 4.406, 8.408], [8.918, 1.454, 7.721], [4.84, 5.424, 5.8], [10.302, 3.279, 12.088], [10.433, 8.205, 8.199], [5.157, 10.059, 11.859], [6.621, 3.77, 9.851], [7.622, 9.087, 7.478], [9.239, 7.256, 10.3], [4.16, 0.255, 6.351], [5.475, 5.844, 8.375], [10.4, 9.244, 15.439], [4.175, 7.852, 6.957], [10.364, 5.351, 6.588], [8.543, 8.26, 6.425], [1.026, 4.237, 6.731], [3.698, 4.752, 12.4], [2.97, 5.194, 13.751], [4.233, 2.712, 5.207], [6.88, 1.409, 10.966], [5.255, 3.833, 5.822], [8.426, 2.505, 16.778], [6.698, 0.767, 22.803], [6.962, 2.526, 18.688], [6.701, 4.266, 22.813], [1.446, 0.765, 22.804], [8.138, 0.942, 18.918], [2.742, 9.507, 22.434], [0.413, 7.772, 19.194], [6.977, 5.965, 18.756], [9.468, 2.515, 21.044], [5.646, 0.662, 18.942], [4.915, 0.642, 15.53], [3.485, 9.583, 17.369], [9.139, 7.767, 22.856], [6.746, 6.013, 20.851], [4.319, 4.318, 17.588], [3.134, 2.683, 17.134], [6.742, 9.517, 20.846], [1.797, 6.038, 18.738], [0.373, 0.696, 19.13], [2.897, 7.747, 18.941], [5.618, 7.721, 19.19], [6.747, 2.523, 20.849], [9.25, 8.055, 15.607], [9.671, 4.245, 17.562], [1.494, 6.011, 20.851], [2.744, 2.511, 22.437], [6.698, 7.768, 22.805], [7.019, 9.421, 18.692], [9.706, 0.258, 15.415], [7.994, 9.513, 22.43], [4.214, 9.509, 21.044], [0.08, 0.765, 21.33], [7.995, 2.513, 22.434], [5.658, 2.738, 17.211], [7.995, 6.014, 22.436], [2.743, 6.009, 22.439], [0.08, 7.764, 21.33], [3.888, 7.761, 22.861], [4.333, 1.011, 17.314], [3.892, 4.259, 22.863], [8.151, 4.188, 18.902], [5.328, 7.761, 21.334], [8.4, 5.944, 17.121], [4.217, 6.011, 21.051], [9.61, 0.838, 17.547], [1.446, 7.761, 22.806], [0.083, 4.264, 21.334], [0.335, 4.277, 19.21], [1.905, 9.539, 18.712], [9.139, 0.761, 22.855], [9.466, 9.515, 21.038], [2.896, 4.299, 19.057], [3.887, 0.756, 22.857], [1.497, 2.521, 20.85], [4.23, 7.802, 15.43], [0.37, 2.576, 17.281], [2.851, 0.859, 18.938], [4.4, 7.736, 17.42], [5.334, 4.263, 21.338], [8.137, 7.613, 19.064], [1.781, 2.55, 18.741], [3.171, 5.98, 17.137], [4.219, 2.514, 21.05], [1.493, 9.512, 20.847], [9.142, 4.262, 22.857], [5.328, 0.761, 21.331], [8.718, 9.512, 17.64], [9.6, 7.642, 17.66], [1.45, 4.264, 22.812], [5.585, 4.327, 19.221], [9.467, 6.014, 21.047], [8.44, 1.828, 14.523], [7.507, 5.522, 13.726], [5.21, 9.456, 14.337], [0.396, 5.938, 17.242], [6.253, 7.642, 13.563], [6.247, 8.733, 16.906], [2.523, 7.202, 14.36], [0.613, 9.322, 17.005], [7.239, 6.864, 15.406], [5.755, 5.913, 17.101]]}, "structure_after_r2SCAN": {"cell_angstrom": [10.5, 10.5, 28.0], "elements": "O O Si O O Si O Si Si O O O Si O O O O O O O O O O Si O O O O O Si Si O Si Si O O O O Si O O O O Si Si O Si Si Si O O Si Si O Si O O O Si O O O Si O Si O O Si O O O Si O O Hf O O O Hf O Hf O O O O O O Hf O O Hf O O O O O Hf O Hf O Hf O Hf O Hf Hf O Hf Hf Hf O Hf O O Hf O O Hf O Hf O Hf O O O O O O O O Hf Hf O Hf O O O O Hf O Hf O O O Sm O Sm O O O Sm O Sm O", "tags": "1011100100000111101111000110011001011110001000101000001011010010000110101212212112111221121111211222112222122221212121221122122111121112222112121111111111", "positions_angstrom": [[6.881, 6.534, 10.896], [4.267, 9.809, 8.745], [2.35, 1.707, 11.464], [0.68, 8.296, 14.208], [0.766, 2.06, 11.531], [1.011, 0.326, 6.698], [6.202, 9.382, 6.824], [6.5, -0.13, 11.686], [4.406, 6.244, 7.166], [1.91, 1.123, 5.596], [3.037, 5.492, 7.557], [6.726, 3.792, 5.137], [10.164, 8.204, 6.585], [1.136, 6.483, 9.894], [3.265, 8.395, 12.893], [2.644, 0.428, 12.414], [8.571, 2.734, 11.569], [7.624, 4.59, 7.555], [2.522, 9.221, 10.437], [6.848, 0.238, 13.22], [3.344, 2.906, 11.88], [2.75, 1.244, 9.948], [8.337, 10.475, 7.815], [10.288, 6.881, 9.126], [7.386, 8.302, 8.863], [1.869, 4.027, 9.333], [7.474, 9.146, 11.252], [5.408, 3.419, 7.418], [9.9, 5.67, 8.12], [3.292, 9.559, 11.829], [6.314, 5.958, 12.327], [10.489, 1.35, 7.403], [3.357, 1.663, 6.123], [1.411, 5.033, 10.531], [8.288, 2.269, 6.483], [0.087, 4.495, 11.312], [2.506, 5.344, 11.679], [9.927, 2.987, 13.609], [7.721, 7.81, 10.359], [9.252, 4.658, 5.633], [2.946, 2.609, 7.404], [0.332, 9.541, 5.972], [5.058, 4.988, 11.927], [2.288, 4.052, 7.732], [7.985, 3.82, 6.165], [8.599, 2.178, 9.119], [7.575, 2.451, 10.316], [4.647, 9.438, 7.204], [2.808, 10.292, 9.245], [0.233, 6.815, 5.95], [1.908, 10.267, 7.922], [6.268, 4.406, 8.408], [8.918, 1.454, 7.721], [4.84, 5.424, 5.8], [10.122, 3.118, 12.039], [10.433, 8.205, 8.199], [4.928, 9.882, 11.694], [6.602, 3.672, 9.824], [7.622, 9.087, 7.478], [9.245, 7.263, 10.3], [4.16, 0.255, 6.351], [5.475, 5.844, 8.375], [10.069, 8.841, 15.179], [4.175, 7.852, 6.957], [10.364, 5.351, 6.588], [8.543, 8.26, 6.425], [1.026, 4.237, 6.731], [3.65, 4.393, 12.451], [3.402, 4.653, 14.0], [4.233, 2.712, 5.207], [6.693, 1.162, 10.711], [5.255, 3.833, 5.822], [8.077, 2.157, 16.521], [6.338, 0.352, 22.56], [6.58, 2.135, 18.454], [6.342, 3.852, 22.57], [1.087, 0.35, 22.56], [7.771, 0.558, 18.635], [2.383, 9.093, 22.191], [0.041, 7.372, 18.946], [6.621, 5.553, 18.53], [9.108, 2.1, 20.801], [5.279, 0.27, 18.73], [4.404, 0.381, 15.287], [3.09, 9.174, 17.109], [8.78, 7.352, 22.612], [6.386, 5.599, 20.608], [3.932, 3.927, 17.31], [2.743, 2.292, 16.906], [6.383, 9.102, 20.603], [1.434, 5.649, 18.496], [-0.004, 0.272, 18.875], [2.533, 7.357, 18.728], [5.259, 7.32, 18.935], [6.388, 2.108, 20.606], [8.889, 7.675, 15.348], [9.313, 3.847, 17.337], [1.135, 5.596, 20.608], [2.385, 2.096, 22.194], [6.339, 7.353, 22.561], [6.671, 9.052, 18.452], [9.405, -0.122, 15.142], [7.635, 9.099, 22.186], [3.855, 9.095, 20.801], [-0.279, 0.35, 21.086], [7.636, 2.098, 22.19], [5.28, 2.342, 16.984], [7.636, 5.599, 22.193], [2.384, 5.594, 22.196], [-0.28, 7.349, 21.087], [3.528, 7.346, 22.618], [3.936, 0.633, 17.095], [3.533, 3.844, 22.62], [7.796, 3.779, 18.676], [4.969, 7.346, 21.09], [8.047, 5.531, 16.904], [3.858, 5.596, 20.807], [9.247, 0.432, 17.287], [1.087, 7.346, 22.563], [-0.276, 3.849, 21.091], [-0.018, 3.866, 18.974], [1.526, 9.132, 18.467], [8.78, 0.346, 22.612], [9.107, 9.1, 20.795], [2.538, 3.908, 18.804], [3.528, 0.341, 22.614], [1.138, 2.106, 20.607], [4.05, 7.319, 15.193], [0.008, 2.165, 17.045], [2.476, 0.453, 18.707], [4.032, 7.355, 17.208], [4.974, 3.848, 21.094], [7.767, 7.22, 18.802], [1.414, 2.153, 18.499], [2.802, 5.62, 16.915], [3.86, 2.099, 20.807], [1.134, 9.097, 20.604], [8.783, 3.847, 22.614], [4.969, 0.346, 21.088], [8.35, 9.117, 17.386], [9.232, 7.246, 17.398], [1.091, 3.849, 22.569], [5.212, 3.924, 18.97], [9.108, 5.599, 20.804], [8.264, 1.705, 14.243], [7.231, 5.107, 13.365], [5.038, 9.157, 14.262], [0.034, 5.531, 17.01], [6.022, 7.3, 13.212], [5.848, 8.476, 16.666], [2.314, 6.722, 14.03], [0.237, 8.912, 16.762], [6.798, 6.378, 15.157], [5.396, 5.514, 16.892]]}, "notes_on_the_results": {"known_limit": "Where our DFT code holds a lanthanide's 4f shell in the core, it uses pslibrary's PAW files with an added f projector. That projector was set by agreement with VASP, so a repeat in VASP isn't wholly independent. "}, "run_times": ["melt and quench of 2 cells with the learned potential PET-MAD, 64 runs (154 atoms): 2,962 to 6,970 s each on 4 vCPUs (AMD EPYC).", "r²SCAN relaxation in our DFT code, 128 runs (154 atoms): 125 to 928 s each on 16 vCPUs (AMD EPYC, Intel Xeon).", "HSE06 single point in our DFT code, 4 runs (154 atoms): 391 to 704 s each on 16 vCPUs (AMD EPYC, Intel Xeon)."]}